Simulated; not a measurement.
{"material": "amorphous SiO₂/largely crystalline HfO₂ with an oxide layer of 75% Pb and 25% Sc", "family": "dipole layers between amorphous silica and largely crystalline hafnia", "design": {"dopant": "Sc", "codopant": "Pb", "share": 75}, "added_cations_1e14_per_cm2": {"Pb": 5.44, "Sc": 1.81}, "method": "Learned potentials made this structure. NEP89 quenched the two films, and PET-MAD relaxed them, and then, with every mass set to 25 u, melted the middle of the stack at 5000 K, held it at 3200 K for 4.5 ps, cooled it to 1400 K in 9 ps and then to 100 K, and relaxed it. r²SCAN at 500 eV (PAW, Γ point, dipole correction) then relaxed it for up to 12 steps, towards 0.12 eV/Å. Atoms tagged 0 stayed where the potentials put them, and those tagged 2 moved as one body. The undoped stacks' and crystalline oxides' values were calculated beforehand in the DFT code, with the same PAW files. A threshold shift is the vacuum step of a blank, which is the same stack with a layer of HfO₂, less this stack's.", "check_against_measurements": "This method missed its check: for six elements, differences between mean shifts were 0.32 V off, where 0.25 was allowed and predicting no change gives 0.44. That supports a large change's direction, and not its size. The other quantities are unchecked. No measured shift was compared for Pb. Measured with Sc alone, in other stacks: −0.05 V for a whole film of its oxide, with fixed charge taken out (Adachi et al., ECS Transactions 11(4), 157, 2007).", "limits": "There is no silicon channel, gate metal or fixed charge, and the layer was put at the interface by hand. The potentials have no explicit long-range electrostatics. PET-MAD's energies favour large dipoles more than r²SCAN's do, so it probably exaggerates differences between layers. The slab's free faces can set its gap. The melt's height is fixed by an assumed volume for each oxide, which the added thickness mostly repeats.", "note": "This is one small glass. Its step scatters from glass to glass by 0.6 to 1.2 V, depending on the layer, so only the mean of many is a prediction. A state's shares are as the DFT code divides it among the atoms, and another division would give other shares.", "zero_of_the_shifts": "The blank only adds HfO₂ to HfO₂, which should shift nothing, yet its vacuum step lies 0.26 ± 0.05 V from that of the stack with no layer, for an unknown cause. So the zero of these shifts is unsure by about that much, and those from the blank were mostly more negative than the measured ones.", "threshold_shift_of_all_cells_V": {"mean": -0.781, "standard_error": 0.069, "cells": 127, "mean_from_the_stack_with_no_layer": -0.507}, "r2SCAN": {"vacuum_step_hafnia_less_silica_eV": -1.545, "slab_gap_eV": 3.692, "highest_filled_state_shares": {"O": 0.78, "Si": 0.05, "Hf": 0.0, "Pb": 0.17, "Sc": 0.0}, "lowest_empty_state_shares": {"O": 0.38, "Si": 0.01, "Hf": 0.37, "Pb": 0.24, "Sc": 0.0}, "threshold_shift_V": -0.014, "largest_force_left_eV_per_angstrom": 0.53, "dopants": {"Pb": {"effective_coordination_number": 3.12, "oxygen_bond_angstrom": 2.297, "share_of_its_oxygens_on_Si": 0.52, "share_of_its_oxygens_on_Hf": 0.62}, "Sc": {"effective_coordination_number": 5.01, "oxygen_bond_angstrom": 2.088, "share_of_its_oxygens_on_Si": 0.56, "share_of_its_oxygens_on_Hf": 0.56}}, "Si_O_Si_bridges": 43, "oxygens_on_one_Si": 11, "O_O_bonds": 0}, "structure_from_the_learned_potentials": {"cell_angstrom": [10.5, 10.5, 29.0], "elements": "O O Si O O O O Si Si O O Si O O O Si O O Si Si Si O O Si O O O Si O O Si Si O O O O O Si Si O O O Si Si O O Si O O Si O O O O O O O O O Si O Si Si O O O O Si Si O O Si O Hf O Hf O Hf Hf O O Hf Hf O O O O Hf O O O O O O O Hf O Hf O Hf O Hf O O Hf O O Hf O O O Hf O Hf O O O O O Hf O O O Hf O O O O Hf Hf O Hf Hf Hf O O O Hf O O O O O Hf Pb Pb O Pb Pb O O Sc O O O O Pb O O Pb Sc", "tags": "01110100010100111001001000001100110001001010111011101010000110101111011111221112112122221122211211111212211122222222111112111212122112122221122211111111111111111", "positions_angstrom": [[2.293, 9.936, 6.978], [7.978, 0.6, 9.543], [0.976, 3.604, 15.446], [2.747, 7.53, 11.12], [10.026, 10.475, 7.184], [7.546, 5.648, 15.344], [7.614, 9.796, 5.875], [3.198, 8.731, 6.384], [0.568, 2.601, 8.452], [4.013, 1.615, 12.58], [9.346, 1.275, 5.087], [3.678, 6.205, 11.268], [1.461, 1.271, 8.459], [9.196, 4.045, 5.218], [1.185, 4.671, 14.214], [6.317, 5.839, 9.608], [6.583, 8.301, 12.406], [6.15, 9.936, 8.03], [1.002, 10.329, 7.878], [7.274, 6.937, 12.038], [3.392, 6.002, 7.26], [3.493, 7.612, 7.537], [8.636, 6.555, 12.975], [0.441, 7.893, 5.584], [5.853, 1.203, 6.069], [0.282, 7.858, 7.225], [1.754, 5.787, 7.327], [6.083, 5.442, 6.526], [7.513, 6.627, 10.44], [5.562, 0.385, 10.531], [0.398, 6.431, 8.036], [9.341, 2.633, 6.007], [5.044, 6.517, 10.506], [3.472, 2.639, 10.157], [2.081, 8.043, 5.312], [0.166, 2.857, 6.91], [4.703, 9.292, 5.902], [2.99, 3.981, 9.374], [6.062, 10.117, 6.414], [10.09, 9.16, 5.003], [1.876, 3.238, 12.153], [6.029, 2.026, 8.53], [1.852, 4.781, 12.744], [9.2, 10.286, 5.778], [0.918, 9.53, 9.299], [1.464, 3.809, 8.927], [0.815, 10.054, 10.831], [9.614, 5.577, 7.44], [10.008, 0.415, 11.183], [2.842, 1.996, 11.585], [9.826, 2.464, 9.492], [6.267, 6.156, 7.969], [2.44, 3.759, 16.198], [4.55, 5.86, 6.059], [2.033, 0.561, 11.285], [10.116, 6.56, 5.072], [7.469, 5.895, 5.753], [5.995, 3.833, 6.53], [8.076, 2.392, 6.987], [6.391, 0.563, 9.189], [3.393, 5.51, 12.765], [9.087, 5.544, 5.863], [8.992, 1.45, 10.453], [3.85, 4.76, 8.23], [0.597, 8.627, 11.618], [0.883, 5.909, 12.045], [2.825, 5.129, 10.458], [1.121, 7.18, 11.065], [6.465, 2.39, 7.012], [6.32, 4.287, 9.898], [0.518, 6.726, 9.612], [7.868, 5.327, 13.758], [4.677, 7.54, 18.142], [8.244, 0.943, 19.845], [4.697, 0.564, 21.988], [8.189, 1.826, 23.567], [3.227, 9.913, 20.38], [1.264, 6.192, 19.919], [2.69, 3.715, 18.217], [6.435, 2.977, 23.996], [2.887, 4.641, 20.24], [6.447, 8.763, 18.353], [9.935, 4.412, 22.464], [9.832, 2.115, 19.91], [4.696, 5.814, 21.982], [9.942, 0.536, 23.941], [1.185, 0.57, 21.983], [4.691, 7.074, 23.564], [10.066, 7.324, 20.135], [6.821, 8.899, 16.311], [9.944, 8.227, 23.994], [8.192, 8.542, 22.181], [4.694, 8.541, 22.175], [7.891, 0.003, 18.089], [4.51, 4.916, 18.178], [4.69, 1.826, 23.567], [6.383, 4.704, 20.16], [4.731, 6.157, 19.812], [8.397, 7.868, 18.344], [6.092, 3.409, 18.627], [6.467, 9.904, 20.245], [1.186, 1.827, 23.566], [6.532, 5.525, 12.784], [1.186, 3.294, 22.174], [1.188, 7.077, 23.561], [4.266, 2.361, 18.766], [9.908, 4.764, 20.313], [9.928, 3.66, 18.553], [6.445, 0.536, 23.938], [4.689, 3.288, 22.172], [2.938, 5.784, 23.926], [9.942, 9.664, 22.467], [8.184, 5.82, 21.984], [2.937, 4.407, 22.462], [8.186, 3.293, 22.176], [1.18, 5.817, 21.981], [6.07, 3.714, 16.575], [1.051, 2.537, 17.968], [1.105, 5.016, 18.339], [10.256, 8.9, 18.672], [3.038, 7.269, 20.16], [2.939, 8.224, 23.992], [10.102, 4.061, 16.299], [4.849, 0.683, 19.888], [9.734, 9.981, 20.266], [6.44, 5.785, 23.94], [8.055, 2.767, 18.082], [6.439, 8.226, 23.997], [3.041, 8.772, 18.742], [6.444, 9.66, 22.47], [8.197, 0.569, 21.985], [8.202, 10.246, 16.055], [8.325, 6.315, 19.843], [6.438, 4.411, 22.466], [8.544, 5.279, 18.112], [9.936, 2.978, 23.994], [2.939, 0.535, 23.934], [8.19, 7.074, 23.568], [2.938, 2.976, 23.992], [1.461, 10.099, 18.423], [6.476, 7.238, 19.878], [1.191, 8.544, 22.17], [9.935, 5.786, 23.936], [2.942, 9.66, 22.467], [4.754, 9.694, 12.137], [1.513, 1.337, 19.883], [8.324, 2.131, 11.763], [6.057, 3.049, 11.698], [5.008, 5.556, 15.977], [1.337, 7.624, 18.313], [6.468, 1.956, 20.025], [9.144, 1.817, 13.688], [0.501, 2.16, 14.786], [7.894, 1.648, 15.339], [9.955, 9.452, 16.679], [8.443, 3.826, 13.906], [0.937, 10.374, 15.181], [9.419, 10.412, 14.292], [4.714, 10.048, 18.25], [9.388, 6.558, 16.433], [7.968, 3.511, 16.06]]}, "structure_after_r2SCAN": {"cell_angstrom": [10.5, 10.5, 29.0], "elements": "O O Si O O O O Si Si O O Si O O O Si O O Si Si Si O O Si O O O Si O O Si Si O O O O O Si Si O O O Si Si O O Si O O Si O O O O O O O O O Si O Si Si O O O O Si Si O O Si O Hf O Hf O Hf Hf O O Hf Hf O O O O Hf O O O O O O O Hf O Hf O Hf O Hf O O Hf O O Hf O O O Hf O Hf O O O O O Hf O O O Hf O O O O Hf Hf O Hf Hf Hf O O O Hf O O O O O Hf Pb Pb O Pb Pb O O Sc O O O O Pb O O Pb Sc", "tags": "01110100010100111001001000001100110001001010111011101010000110101111011111221112112122221122211211111212211122222222111112111212122112122221122211111111111111111", "positions_angstrom": [[2.293, 9.936, 6.978], [7.784, 0.669, 9.778], [1.56, 4.069, 15.73], [2.854, 7.59, 10.976], [10.026, 10.475, 7.184], [8.204, 6.276, 15.054], [7.614, 9.796, 5.875], [3.198, 8.731, 6.384], [0.568, 2.601, 8.452], [4.083, 1.713, 12.608], [9.346, 1.275, 5.087], [3.771, 6.265, 11.144], [1.461, 1.271, 8.459], [9.196, 4.045, 5.218], [1.658, 4.986, 14.314], [6.49, 5.926, 9.568], [6.656, 8.66, 12.143], [6.15, 9.936, 8.03], [1.002, 10.329, 7.878], [7.46, 7.363, 11.789], [3.392, 6.002, 7.26], [3.493, 7.612, 7.537], [8.942, 7.162, 12.562], [0.441, 7.893, 5.584], [5.853, 1.203, 6.069], [0.282, 7.858, 7.225], [1.754, 5.787, 7.327], [6.083, 5.442, 6.526], [7.605, 6.941, 10.216], [5.246, 0.31, 10.397], [0.398, 6.431, 8.036], [9.341, 2.633, 6.007], [5.168, 6.458, 10.436], [3.492, 2.709, 10.17], [2.081, 8.043, 5.312], [0.166, 2.857, 6.91], [4.703, 9.292, 5.902], [2.97, 4.011, 9.372], [6.062, 10.117, 6.414], [10.09, 9.16, 5.003], [1.939, 3.35, 12.218], [6.029, 2.026, 8.53], [2.068, 4.925, 12.78], [9.2, 10.286, 5.778], [0.994, 9.545, 9.304], [1.437, 3.816, 8.963], [0.868, 10.124, 10.823], [9.614, 5.577, 7.44], [9.997, 0.404, 11.061], [2.919, 2.095, 11.61], [9.775, 2.439, 9.411], [6.267, 6.156, 7.969], [3.236, 4.582, 16.082], [4.55, 5.86, 6.059], [2.016, 0.704, 11.333], [10.116, 6.56, 5.072], [7.469, 5.895, 5.753], [5.995, 3.833, 6.53], [8.076, 2.392, 6.987], [6.259, 0.558, 9.223], [3.635, 5.594, 12.652], [9.087, 5.544, 5.863], [8.976, 1.491, 10.457], [3.85, 4.76, 8.23], [0.743, 8.702, 11.621], [1.055, 6.024, 12.091], [2.835, 5.195, 10.417], [1.212, 7.254, 11.033], [6.465, 2.39, 7.012], [6.771, 4.398, 9.93], [0.536, 6.737, 9.619], [8.398, 5.914, 13.477], [5.223, 8.493, 17.94], [8.819, 1.887, 19.528], [5.31, 1.589, 21.724], [8.802, 2.851, 23.303], [3.784, 10.956, 20.107], [1.846, 7.173, 19.663], [3.352, 4.625, 18.142], [7.048, 4.002, 23.732], [3.53, 5.653, 20.014], [7.016, 9.668, 18.085], [10.548, 5.436, 22.201], [10.431, 3.074, 19.589], [5.31, 6.838, 21.719], [10.555, 1.56, 23.678], [1.799, 1.594, 21.72], [5.304, 8.098, 23.3], [10.662, 8.292, 19.903], [7.397, 9.706, 16.078], [10.558, 9.251, 23.73], [8.806, 9.567, 21.917], [5.307, 9.565, 21.912], [8.529, 0.889, 17.799], [5.075, 5.82, 17.908], [5.303, 2.851, 23.303], [6.973, 5.69, 19.902], [5.309, 7.128, 19.539], [8.967, 8.788, 18.147], [6.699, 4.357, 18.383], [7.108, 10.886, 19.98], [1.8, 2.851, 23.302], [6.929, 5.925, 12.669], [1.799, 4.318, 21.911], [1.802, 8.102, 23.297], [4.864, 3.288, 18.593], [10.487, 5.754, 20.07], [10.456, 4.641, 18.315], [7.059, 1.56, 23.675], [5.302, 4.312, 21.908], [3.552, 6.809, 23.663], [10.555, 10.688, 22.204], [8.798, 6.844, 21.72], [3.551, 5.432, 22.198], [8.8, 4.317, 21.913], [1.794, 6.842, 21.717], [6.583, 4.4, 16.311], [1.622, 3.522, 17.404], [1.708, 5.888, 18.156], [10.812, 9.795, 18.427], [3.619, 8.266, 19.946], [3.552, 9.249, 23.729], [10.548, 4.855, 16.173], [5.477, 1.623, 19.637], [10.372, 10.986, 19.992], [7.053, 6.809, 23.676], [8.612, 3.655, 17.858], [7.052, 9.25, 23.734], [3.627, 9.725, 18.5], [7.058, 10.684, 22.206], [8.81, 1.593, 21.722], [8.83, 10.984, 15.777], [8.884, 7.288, 19.603], [7.051, 5.436, 22.203], [9.063, 6.188, 17.908], [10.55, 4.003, 23.73], [3.552, 1.559, 23.671], [8.804, 8.098, 23.304], [3.551, 4.0, 23.728], [2.018, 11.045, 18.144], [7.036, 8.213, 19.653], [1.805, 9.568, 21.906], [10.549, 6.81, 23.673], [3.556, 10.684, 22.204], [4.686, 9.808, 12.137], [2.022, 2.239, 19.569], [8.524, 2.356, 11.758], [6.419, 3.454, 11.845], [5.164, 5.914, 15.497], [1.939, 8.555, 18.067], [7.073, 2.928, 19.783], [9.757, 2.451, 13.481], [1.044, 2.668, 14.963], [8.481, 2.356, 15.076], [10.555, 10.184, 16.431], [9.04, 4.444, 13.58], [1.616, 11.013, 14.986], [10.036, 11.086, 14.04], [5.321, 10.997, 18.002], [9.937, 7.297, 16.094], [8.507, 4.22, 15.777]]}, "run_times": ["melt and quench of 2 cells with the learned potential PET-MAD, 64 runs (161 atoms): 2,574 to 8,389 s each on 4 vCPUs (AMD EPYC, Intel Xeon).", "r²SCAN relaxation, 128 runs (161 atoms): 114 to 1,259 s each on 16 vCPUs (AMD EPYC, Intel Xeon).", "HSE06 single point, 4 runs (161 atoms): 429 to 962 s each on 16 vCPUs (AMD EPYC, Intel Xeon)."]}